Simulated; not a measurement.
{"formula": "Pt2In2Ga", "space_group": "Immm", "property": "Bader charges", "method": {"name": "r²SCAN, with Bader's analysis of the density", "program": "our DFT code", "known_error": "In our tests on over 100 crystals, our DFT code's and VASP's mean charges of an element differed by 0.01 e in the median, and by about 0.3 e at most, in perchlorates, where our DFT code's match a calculation with all the electrons."}, "notes": ["A Bader charge is not an oxidation state: in a salt it's usually smaller, and in an alloy it also counts how the atoms share the space.", "Our own script averages the atoms' charges, and gives any maximum of the density on a bond between two like atoms of a non-metal or metalloid to those atoms.", "Electrons between the atoms, as in an electride, count as an atom's unless the density has a maximum there.", "The values leave out spin–orbit coupling."], "structure": {"cell": {"a": 4.129, "b": 5.499, "c": 8.222}, "sites": [["Pt", "4g", 0, 0.2549, 0], ["In", "4i", 0, 0, 0.3065], ["Ga", "2b", 0, 0.5, 0.5]], "relaxed_in": "r²SCAN", "starting_structure": "a calculated one from the Alexandria database"}, "values": {"mean_charges_e": {"Pt": -1.08, "In": 0.77, "Ga": 0.63}, "mean_basin_volumes_Å3": {"Pt": 21.8, "In": 18.0, "Ga": 13.7}}, "ground_state": {"method": "r²SCAN", "program": "our DFT code", "energy_above_hull_meV_per_atom": 95, "magnetic_order": "none"}, "run_times": {"this_property": ["Our DFT code, r²SCAN single point with Bader charges (5 atoms, 864 k-points): 49 s on 4 vCPUs (Intel Xeon)."]}}